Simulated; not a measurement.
{"formula": "Sc5Mg4Al", "space_group": "P4/mmm", "property": "plasma frequency and Fermi velocity", "method": {"name": "r²SCAN", "program": "The DFT code and BoltzTraP2 26.3.1", "known_error": "In our tests on 28 metals, its plasma frequencies missed the measured ones by 13% in the median and were mostly too high, most of all in the magnets Fe and FeSn, at 1.7 and 2.6 times the measured."}, "notes": ["BoltzTraP2 interpolated the bands from 1512 irreducible k-points. The sums over the Fermi surface are at 300 K, without spin–orbit coupling. The plasma frequency is Drude's, unscreened. All electrons are taken to have one mean free path λ, which isn't calculated. Correlations that make electrons heavier are left out.", "These are the figures of the magnetic order that is given, and can change much with that order."], "caution": "The crystal's structure or ground state is in some doubt; see the notes after the results.", "structure": {"cell": {"a": 3.522, "c": 18.05}, "sites": [["Sc", "1a", 0, 0, 0], ["Sc", "2g", 0, 0, 0.2059], ["Sc", "2g", 0, 0, 0.4099], ["Mg", "2h", 0.5, 0.5, 0.103], ["Mg", "2h", 0.5, 0.5, 0.3075], ["Al", "1d", 0.5, 0.5, 0.5]], "relaxed_in": "r²SCAN", "starting_structure": "a calculated one from the Alexandria database"}, "values": {"plasma_frequency_eV": 3.18, "rms_fermi_velocity_1e5_m_per_s": 3.3, "resistivity_times_mean_free_path_1e-16_ohm_m2": 18.0, "lowest_plasma_frequency_eV": 2.91, "highest_plasma_frequency_eV": 3.31, "resistivity_times_mean_free_path_along_best_axis_1e-16_ohm_m2": 16.0, "resistivity_times_mean_free_path_along_worst_axis_1e-16_ohm_m2": 23.9, "spin_polarisation_of_current_percent": 3}, "ground_state": {"method": "r²SCAN", "program": "dft", "energy_above_hull_meV_per_atom": 12, "magnetic_order": "ferrimagnetic", "kind_of_order_is_decided_in_this_method": false}, "notes_on_the_results": {"notes": ["The plasma frequency is 3.31 eV in the ab plane and 2.91 along c, with a root mean square of 3.18.", "The resistivity times λ is 16.0 × 10⁻¹⁶ Ω m² in the ab plane and 23.9 along c, with a harmonic mean of 18.0.", "The mean plasma frequency is 2.28 eV for the majority spin and 2.22 eV for the minority spin, which add in squares. In these sums the two spins have 0.39 and 0.40 states per eV and atom, with root-mean-square velocities of 3.37 and 3.24 × 10⁵ m/s. With one relaxation time, the current's spin polarisation is 3%, in favour of the majority spin.", "The remaining notes are on the crystal's structure and ground state.", "The magnetic order is undecided, since the lowest states are too close to rank with confidence. DFT often gives a metal weak moments that the real one lacks, so this one's may not be real."]}, "run_times": {"this_property": ["r²SCAN single point with band energies, 10 runs (10 atoms, 392 k-points, spin-polarised): from 19 s (bands at 112 k-points) to 39 s (bands at 756 k-points) on 16 vCPUs (AMD EPYC), summing to 5.0 min.", "BoltzTraP2, band interpolation and Boltzmann transport, 5 runs (10 atoms): from 5 s (18 bands, 56 irreducible k-points) to 23 s (20 bands, 1,512 irreducible k-points) on 4 vCPUs (AMD EPYC), summing to 46 s.", "Together these used 84 vCPU-minutes."]}}